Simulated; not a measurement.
{"step": "MoO2(C2H5)I* → MoO2I* + C2H5*", "face": "Mo(110)", "about": "Part of a network of reactions for the thermal atomic layer deposition of Mo on itself. The slab was cut from the crystal at rev-vdW-DF2's lattice (a = 3.149 Å), and is 6.7 Å thick, with its lowest 50% of atoms held. In rev-vdW-DF2's tests of this slab with Cl, CO and an adatom, a finer k-mesh than the energies' moved an energy of adsorption by up to 0.03 eV (1.5%), a wider cell (where the site was the same) by 0.02 eV (0.8%), and more held layers by 0.02 eV (0.9%), where the percentages are of those energies' mean size. ", "method": "Plane-wave PAW DFT in our DFT code. rev-vdW-DF2 made the structures and vibrations, from starts that learned potentials proposed, and r²SCAN+rVV10, optB88-vdW and RPBE are single points on those structures. optB88-vdW is close kin to rev-vdW-DF2, so their agreement shows little, and RPBE has no dispersion, so it binds large fragments too weakly. A star marks what is adsorbed. Each fragment is alone in its cell on a clean face, where a film that grows is crowded and rough. Energies are electronic, with no zero-point energy unless they say so. The slab is Mo64, with its lowest 32 atoms held, in a cell of 1.12 nm² by 25 Å, with a dipole correction. Its k-mesh is 2×2 shifted for structures and 3×3 for energies, which are extrapolated from a Gaussian smearing of 0.2 eV. Each energy had a search for lower electronic states. rev-vdW-DF2's also tested for a magnet, and the other methods have spin only where it found one. Wavenumbers are with the slab held still, so by the reduced mass the stretch of a bond to one of its atoms is too low, by up to about half where that atom is much the lighter. Reactants and products are each at their lowest found, and apart, from runs that aren't among those timed here. Atoms count as bonded within 1.22 times the sum of their covalent radii plus 0.1 Å, and hollows of different stacking aren't told apart.", "search": "The learned potential PET-MAD began 18 scans and 40 guesses with the bonds half made, and refined the lowest, which it also tried at 24 other places. Another learned potential climbed from 32 copies of the lowest tops. DFT tried 2 of the lowest paths, and a lower one may exist. Moves between sites and conformers are taken to be faster than the step. One calculator jumped between all these structures, which is the likely cause of any warning on its trajectory's energy.", "known_errors": ["Against 15 barriers of small molecules on Ru, Rh, Ir and NiAl, derived from measurements (three are those of functionals that match molecular beams, one of them RPBE), the mean absolute error was 0.41 eV (46% of the mean size) in rev-vdW-DF2, 0.50 (55%) in r²SCAN+rVV10, 0.35 (39%) in optB88-vdW and 0.16 (18%) in RPBE. On average rev-vdW-DF2 put the 7 from the gas 0.56 eV (77%) too low, the 5 splittings on the surface 0.29 eV (31%) too low and the 3 recombinations 0.28 eV (22%) too high. In rev-vdW-DF2, 29 differences between them of over 0.2 eV (0.87 on average) were 58% off, and 86% had the right sign. So rev-vdW-DF2 missed our pass mark (0.2 eV and 25%, with differences under 50% off and 85% right in sign). RPBE met it. Trends between faces are barely tested. No measured case had a halogen, a precursor or a large ligand, or was on Mo or a silicide.", "In all 26 whole reactions that were checked against tabulated enthalpies (of metal halides, carbonyls and RuO₄), all four methods put the way from the gaseous precursor to the film too far uphill, by a mean 1.6 to 1.9 eV a molecule (47% to 57% of the mean size). Their spread doesn't show this error, and how it's shared among the steps is unknown.", "A random 162 steps were searched again on PET-MAD alone, about three times as hard and from another seed. In rev-vdW-DF2 its top was over 0.1 eV lower (about 14% of a typical barrier) in 24, and that much higher in 11. Only 10 of the lower ones were converged saddles that lead to the products, and those were at most 0.5 eV lower.", "As a test of the program alone, VASP made r²SCAN+rVV10 single points on the same structures for 1099 steps of smaller fragments without spin. Its barriers differed from our DFT code's by a mean 0.004 eV (0.6% of their mean size), and by at most 0.03."], "outcome": "The top is a saddle that was converged on DFT's forces, with a negative curvature along its mode. DFT relaxations from its two sides gave the structures before and after it. Those could stop at 0.05 eV/Å, so either may be a shelf and no true minimum.", "top_above_the_reactants_eV": {"rev-vdW-DF2": 0.45, "r²SCAN+rVV10": 0.48, "optB88-vdW": 0.42, "RPBE": 0.48, "range": "0.06 eV, 13% of their mean size (0.06 eV without RPBE)"}, "reaction_energy_eV": {"rev-vdW-DF2": -0.51, "r²SCAN+rVV10": -0.52, "optB88-vdW": -0.45, "RPBE": -0.4, "range": "0.12 eV, 26% of their mean size (0.07 eV without RPBE)", "signs": "agree"}, "rates": {"about": "By transition-state theory, at kT/h over the highest in free energy of the top and the two sides, with no tunnelling, diffusion or count of equivalent paths. Where two fragments meet, a constant is per site, and is to be multiplied by both coverages. The adsorbate's atoms vibrate harmonically on a rigid slab, with imaginary modes and those under 50 cm⁻¹ raised to that, which understates the entropy of what is loosely bound.", "°C": [200, 300, 400], "forward": {"rev-vdW-DF2_zero_point_change_to_the_top_eV": -0.03, "rev-vdW-DF2_prefactor_over_the_top_at_300_°C_per_s": "3.6e+12", "log10_rate_constant_per_s": {"rev-vdW-DF2": [8.1, 8.9, 9.5], "r²SCAN+rVV10": [7.7, 8.6, 9.2], "optB88-vdW": [8.4, 9.1, 9.7], "RPBE": [7.7, 8.6, 9.2], "range": [0.7, 0.5, 0.5], "range_without_RPBE": [0.7, 0.5, 0.5]}}, "backward": {"rev-vdW-DF2_zero_point_change_to_the_top_eV": 0.0, "rev-vdW-DF2_prefactor_over_the_top_at_300_°C_per_s": "8.7e+12", "log10_rate_constant_per_s": {"rev-vdW-DF2": [2.7, 4.5, 5.8], "r²SCAN+rVV10": [2.2, 4.1, 5.5], "optB88-vdW": [3.7, 5.3, 6.5], "RPBE": [3.5, 5.2, 6.4], "range": [1.5, 1.2, 1.0], "range_without_RPBE": [1.5, 1.2, 1.0]}}}, "in_rev-vdW-DF2": {"apart": {"MoO2(C2H5)I*": "Mo to 4 Mo; C to 1 Mo; I to 3 Mo; O to 3 Mo (×2)", "MoO2I*": "Mo to 4 Mo; I to 3 Mo; O to 3 Mo (×2)", "C2H5*": "C to 3 Mo; H to 1 Mo (×3); C to 1 Mo"}, "along_the_path": {"before": {"eV_against_the_top_on_the_structures_mesh": -0.15, "parting_Mo1–C2_Å": 2.63, "bonded": "Mo to 4 Mo; C to 2 Mo; H to 1 Mo; I to 3 Mo; O to 2 Mo; O to 3 Mo"}, "top": {"eV_against_the_top_on_the_structures_mesh": 0.0, "parting_Mo1–C2_Å": 3.23, "bonded": "Mo to 4 Mo; C to 2 Mo; H to 1 Mo; I to 2 Mo; O to 2 Mo; O to 3 Mo"}, "after": {"eV_against_the_top_on_the_structures_mesh": -0.23, "parting_Mo1–C2_Å": 3.85, "bonded": "Mo to 4 Mo; C to 2 Mo; H to 1 Mo (×2); I to 3 Mo; O to 3 Mo (×2)"}}, "at_the_top": {"bonds_to_the_slab_Å": {"Mo1–Mo(s)": [2.48, 2.56, 2.72, 3.05], "C2–Mo(s)": [2.29, 2.47], "H4–Mo(s)": [2.06], "I9–Mo(s)": [2.9, 2.99], "O10–Mo(s)": [2.09, 2.11], "O11–Mo(s)": [2.1, 2.14, 2.19]}, "own_bonds_Å": {"C2–H4": 1.15, "C2–C5": 1.53, "Mo1–I9": 2.82, "Mo1–O10": 2.04, "Mo1–O11": 2.13}, "bader_charge_e": -2.31, "bader_charges_e": {"Mo1": 0.77, "C2": -0.36, "C5": 0.01, "I9": -0.41, "O10": -1.08, "O11": -1.1}, "work_function_eV": {"clean": 4.84, "with_it": 4.16}, "d_band_centre_of_the_bonded_atoms_when_clean_eV": -0.21, "largest_move_of_a_slab_atom_Å": 0.18, "wavenumbers_cm-1": "24i 32 76 81 94 140 168 198 205 228 242 296 325 365 377 387 458 477 536 853 956 964 1131 1178 1338 1372 1398 1440 2454 2720 2754 2925 3013", "structure_Å": "Mo1 0.00 0.00 1.90; C2 2.22 -2.33 2.10; H3 1.29 -2.28 2.70; H4 2.37 -3.47 2.13; C5 3.38 -1.71 2.89; H6 3.59 -2.27 3.82; H7 3.18 -0.66 3.14; H8 4.34 -1.75 2.32; I9 -2.48 -1.12 2.66; O10 -0.53 1.93 1.53; O11 2.00 0.54 1.42; Mo(s) -1.05 -1.25 0.03; Mo(s) -1.98 1.47 0.11; Mo(s) 1.70 -1.22 0.17; Mo(s) 0.81 1.47 -0.03; Mo(s) 2.59 -3.73 0.09; Mo(s) -3.79 -1.14 0.07; Mo(s) 3.46 1.36 0.09"}}, "notes_on_the_results": {"doubts": ["MoO2I* is 0.47 eV higher in rev-vdW-DF2 in the lowest pose found with no bond past the usual limit."]}, "run_times": ["a search for a fragment's poses with the learned potential PET-MAD (75 atoms): 321 s on 16 vCPUs (AMD EPYC).", "a search for a step's saddles with the learned potential PET-MAD (75 atoms): 693 s on 16 vCPUs (AMD EPYC).", "rev-vdW-DF2 search for a saddle and its ends in our DFT code, with the learned potential PET-MAD choosing the steps (75 atoms): 1,068 s on 16 vCPUs (Intel Xeon).", "rev-vdW-DF2 relaxation of a slab in our DFT code (64 atoms): 29 s on 16 vCPUs (AMD EPYC).", "rev-vdW-DF2 single point on a slab in our DFT code, with a search for lower electronic states, 3 runs (64 to 75 atoms): 20 to 281 s each on 16 vCPUs (AMD EPYC).", "r²SCAN+rVV10 single point on a slab in our DFT code, with a search for lower electronic states, 2 runs (64 to 75 atoms): 166 to 186 s each on 16 vCPUs (AMD EPYC).", "optB88-vdW single point on a slab in our DFT code, with a search for lower electronic states, 2 runs (64 to 75 atoms): 41 to 45 s each on 16 vCPUs (AMD EPYC).", "RPBE single point on a slab in our DFT code, with a search for lower electronic states, 2 runs (64 to 75 atoms): 39 to 45 s each on 16 vCPUs (AMD EPYC).", "searches for saddles and their ends with a learned potential, and not DFT (75 atoms): 17 s on one shared H100.", "rev-vdW-DF2 force constants of an adsorbate by finite differences in our DFT code, 2 runs (75 atoms): 383 to 527 s each on 16 vCPUs (AMD EPYC)."]}